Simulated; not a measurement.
{"material": "amorphous Pb₅₀Bi₂₀Ba₁₀Te₂₀ oxide", "nominal_atomic_percent": {"Ba": 4.35, "Bi": 8.7, "O": 56.52, "Pb": 21.74, "Te": 8.7}, "how_its_cells_were_made": "The learned potential PET-MAD-S 1.6 cooled 6 melts of about 100 atoms (starting temperature 3900 to 4400 K) at 86 to 96 K/ps, with its pressure corrected to DFT's, to 45% of their starting temperature, and then to 300 K in a few ps. VASP, in r²SCAN+rVV10 without spin, then relaxed each glass's atoms and volume at 0 K. Springs kept the hot anions from pairing. So fast a quench leaves more disorder than a real glass has, and the composition may really crystallise or unmix.", "cell": "Number 4 of 6. One cell's values scatter about the glass's.", "atoms_in_the_cell": {"Ba": 4, "Bi": 8, "O": 55, "Pb": 21, "Te": 9}, "structure": {"method": "A learned potential's quench, last relaxed in r²SCAN+rVV10 by our DFT code.", "cubic_cell_side_angstrom": 12.372, "positions_angstrom": {"Ba": [[5.01, 8.24, 8.03], [9.05, 5.33, 3.8], [7.28, 3.3, 0.45], [12.31, 11.49, 3.91]], "Bi": [[5.43, 11.58, 10.06], [1.71, 2.96, 4.72], [2.72, 8.9, 4.11], [8.47, 6.83, 8.14], [3.22, 11.4, 7.2], [12.33, 1.32, 7.13], [0.62, 3.37, 11.05], [0.92, 12.37, 12.27]], "O": [[2.77, 10.9, 4.73], [5.88, 5.61, 0.06], [9.74, 12.2, 5.21], [1.66, 0.63, 8.03], [5.47, 8.98, 3.86], [10.83, 4.29, 1.63], [1.11, 3.33, 6.73], [3.05, 8.19, 6.03], [9.44, 1.93, 1.01], [9.59, 2.71, 3.62], [11.27, 11.73, 10.7], [3.21, 6.15, 8.42], [4.18, 11.86, 11.73], [5.29, 10.65, 6.97], [11.16, 6.77, 3.54], [11.93, 11.44, 1.28], [9.04, 7.29, 10.15], [3.91, 10.1, 9.57], [2.59, 5.43, 11.06], [8.08, 9.75, 1.78], [4.3, 0.36, 8.68], [0.61, 5.21, 9.2], [6.53, 5.99, 8.37], [6.18, 1.76, 2.31], [5.92, 9.59, 11.79], [10.46, 9.16, 12.29], [4.23, 3.66, 2.08], [4.97, 7.37, 10.68], [7.63, 8.72, 8.21], [12.03, 2.5, 9.36], [7.2, 2.03, 4.98], [0.6, 6.38, 6.28], [8.34, 4.6, 6.25], [0.02, 3.86, 3.98], [6.74, 4.42, 3.01], [0.63, 9.03, 4.25], [8.91, 7.0, 1.44], [0.73, 9.2, 11.19], [6.52, 1.57, 10.67], [10.53, 9.66, 8.55], [12.04, 1.73, 12.14], [2.32, 2.18, 10.84], [11.84, 11.35, 6.73], [6.14, 11.81, 4.48], [3.98, 0.77, 6.05], [7.69, 4.05, 10.29], [9.67, 0.17, 8.1], [5.36, 7.92, 1.29], [11.89, 6.81, 12.19], [4.22, 6.4, 3.6], [6.15, 7.03, 5.64], [0.8, 1.15, 5.09], [5.92, 3.0, 8.26], [2.13, 0.85, 1.4], [8.52, 8.06, 4.02]], "Pb": [[7.91, 0.51, 3.45], [3.83, 1.62, 0.23], [11.86, 4.79, 7.28], [3.48, 9.61, 11.63], [5.16, 5.07, 10.11], [2.77, 6.02, 6.1], [8.85, 9.57, 9.95], [11.57, 7.91, 5.42], [3.11, 2.28, 8.63], [0.21, 5.54, 2.51], [6.87, 9.89, 5.5], [9.78, 6.03, 11.87], [3.87, 5.77, 1.28], [9.15, 2.49, 5.93], [4.02, 0.12, 3.89], [0.07, 10.46, 9.22], [6.19, 4.69, 6.51], [6.13, 0.56, 6.67], [5.9, 10.21, 1.7], [10.37, 1.32, 10.3], [9.95, 11.42, 0.27]], "Te": [[7.4, 2.49, 9.3], [5.48, 3.12, 3.43], [1.88, 6.49, 9.73], [10.8, 2.46, 2.17], [9.94, 11.16, 6.85], [12.21, 8.6, 0.32], [5.96, 7.13, 3.76], [6.32, 7.59, 12.02], [9.38, 8.53, 2.45]]}}, "density": {"method": "The volume that VASP's r²SCAN+rVV10 gave after the learned potential's quench.", "known_error": "It was 4% from the measured density (root mean square) in 45 oxide glasses and dense films.", "g_per_cm3": 7.54}, "thermal_conductivity": {"method": "Calculated by the harmonic theory of Allen and Feldman, in r²SCAN+rVV10 without spin, by our plane-wave PAW DFT code. That relaxed the cell's atoms again at its volume, to 0.003 eV/Å, and found its force constants by perturbation theory, at 500 eV and Γ. They were interpolated to 4×4×4 wavevectors, with the long-ranged forces of the Born charges. A mode's diffusivity sums its couplings to the others by the heat flux, and we gave that sum's delta function a Gaussian's standard deviation of 0.64 meV, which is four spacings of the lower half of the modes. The modes have Bose–Einstein statistics, and the structure is frozen at every temperature. Anharmonicity, the long free paths of sound waves, any electrons' heat and a film's interfaces are left out.", "known_error": "It usually reads low, and it failed its check on films. For about 55 bulk oxide glasses at room temperature, it gave a median 0.8 of the measured value, and 0.65 to 1.1 for eight in ten. About a quarter of those were measured as diffusivities, which we multiplied by our own heat capacities. For 19 oxide and nitride films the median was 0.8 too, but that range was 0.5 to 1.6, and it predicted the changes between one laboratory's films no better than assuming none. In–Zn and In–Ga–Zn oxides read 0.45 to 0.75, and no oxide of Hf or Zr could be checked. Other temperatures are nearly unchecked, and the cold values can be much lower still, as Si₃N₄'s was at 100 K.", "at_300_k_w_per_m_k": 0.306, "along_x_y_and_z_at_300_k_w_per_m_k": [0.26, 0.329, 0.328], "by_temperature_w_per_m_k": {"100 K": 0.201, "150 K": 0.243, "200 K": 0.272, "250 K": 0.292, "300 K": 0.306, "400 K": 0.322, "500 K": 0.33, "600 K": 0.335}}, "dielectric_response": {"method": "Perturbation theory in r²SCAN+rVV10 by our DFT code, on a shifted 2×2×2 mesh, with the ions' part from the harmonic modes at Γ. One soft mode can dominate that part in a cell.", "known_error": "These weren't themselves checked against measurements. In 356 oxide cells both constants were a median 2% above those of a method in VASP, whose static constant erred by about 25% against measured oxides. That one was 1.6 to 1.8 times too high for five of nine films with much La or Zr, and only 0.4 to 0.6 of the four highest measured constants, those of Nb₂O₅, SrTa₂O₆, LaLuO₃ and a bismuth borate.", "electronic_dielectric_constant": 4.8, "static_dielectric_constant": 19.5, "mean_born_charges_e": {"Ba": 2.91, "Bi": 3.44, "O": -2.34, "Pb": 2.82, "Te": 3.36}}, "run_times": ["r²SCAN+rVV10 relaxation, perturbation theory with a field and Allen–Feldman sums in our DFT code (97 atoms): 942 s on 16 vCPUs (AMD EPYC)."]}